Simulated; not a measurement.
{"material": "amorphous SiO₂/largely crystalline HfO₂ with an oxide layer of 75% Ca and 25% Sn", "family": "dipole layers between amorphous silica and largely crystalline hafnia", "design": {"dopant": "Sn", "codopant": "Ca", "share": 75}, "added_cations_1e14_per_cm2": {"Ca": 5.44, "Sn": 1.81}, "method": "Learned potentials made this structure. NEP89 quenched the two films, and PET-MAD relaxed them, and then, with every mass set to 25 u, melted the middle of the stack at 5000 K, held it at 3200 K for 4.5 ps, cooled it to 1400 K in 9 ps and then to 100 K, and relaxed it. r²SCAN at 500 eV (PAW, Γ point, dipole correction) then relaxed it for up to 12 steps, towards 0.12 eV/Å. Atoms tagged 0 stayed where the potentials put them, and those tagged 2 moved as one body. The undoped stacks' and crystalline oxides' values were calculated beforehand in the DFT code, with the same PAW files. A threshold shift is the vacuum step of a blank, which is the same stack with a layer of HfO₂, less this stack's.", "check_against_measurements": "This method missed its check: for six elements, differences between mean shifts were 0.32 V off, where 0.25 was allowed and predicting no change gives 0.44. That supports a large change's direction, and not its size. The other quantities are unchecked. No measured shift was compared for Ca. No measured shift was compared for Sn.", "limits": "There is no silicon channel, gate metal or fixed charge, and the layer was put at the interface by hand. The potentials have no explicit long-range electrostatics. PET-MAD's energies favour large dipoles more than r²SCAN's do, so it probably exaggerates differences between layers. The slab's free faces can set its gap. The melt's height is fixed by an assumed volume for each oxide, which the added thickness mostly repeats.", "note": "This is one small glass. Its step scatters from glass to glass by 0.6 to 1.2 V, depending on the layer, so only the mean of many is a prediction. A state's shares are as the DFT code divides it among the atoms, and another division would give other shares.", "zero_of_the_shifts": "The blank only adds HfO₂ to HfO₂, which should shift nothing, yet its vacuum step lies 0.26 ± 0.05 V from that of the stack with no layer, for an unknown cause. So the zero of these shifts is unsure by about that much, and those from the blank were mostly more negative than the measured ones.", "threshold_shift_of_all_cells_V": {"mean": -0.666, "standard_error": 0.08, "cells": 123, "mean_from_the_stack_with_no_layer": -0.394}, "r2SCAN": {"vacuum_step_hafnia_less_silica_eV": -0.891, "slab_gap_eV": 2.889, "highest_filled_state_shares": {"O": 0.93, "Si": 0.05, "Hf": 0.0, "Ca": 0.02, "Sn": 0.0}, "lowest_empty_state_shares": {"O": 0.55, "Si": 0.02, "Hf": 0.05, "Ca": 0.09, "Sn": 0.29}, "threshold_shift_V": -0.254, "largest_force_left_eV_per_angstrom": 1.419, "dopants": {"Ca": {"effective_coordination_number": 4.49, "oxygen_bond_angstrom": 2.312, "share_of_its_oxygens_on_Si": 0.48, "share_of_its_oxygens_on_Hf": 0.59}, "Sn": {"effective_coordination_number": 5.19, "oxygen_bond_angstrom": 2.067, "share_of_its_oxygens_on_Si": 0.27, "share_of_its_oxygens_on_Hf": 0.73}}, "Si_O_Si_bridges": 42, "oxygens_on_one_Si": 12, "O_O_bonds": 0}, "structure_from_the_learned_potentials": {"cell_angstrom": [10.5, 10.5, 29.0], "elements": "O O O O O O O O O Si O O Si Si O Si Si Si O O O O O O O Si O O O O O Si O O O O O O O O O O Si Si Si O Si O O O Si O O O Si Si O O Si Si Si O Si O Si Si O O Si O Si Si O Hf O O Hf Hf Hf O O Hf Hf O O O O Hf O O O O Hf Hf Hf Hf Hf O O O O Hf Hf O O O Hf O Hf O O O Hf Hf O O Hf O O Hf O Hf O O O Hf Hf O O O O O O Hf O O O O O O O O O O O O O O O Ca Ca Ca Sn O Ca Sn Ca O O O O Ca", "tags": "011011101101010001010010001001110010000111001101111111010001000001001111211122121221111211221111112221122222122211212222221212211111221222121111111111111111111111", "positions_angstrom": [[2.528, 2.356, 7.941], [1.752, 6.522, 13.784], [9.366, 0.566, 10.71], [9.384, 2.866, 5.668], [3.231, 4.511, 10.785], [0.733, 4.74, 11.486], [7.856, 6.797, 14.495], [5.701, 1.542, 8.326], [4.555, 1.91, 10.711], [2.246, 8.352, 9.925], [9.777, 0.232, 5.938], [2.401, 7.556, 11.316], [1.121, 2.605, 8.715], [2.054, 9.959, 14.706], [4.651, 5.591, 5.398], [5.046, 5.304, 8.553], [5.757, 1.38, 6.713], [9.792, 9.674, 9.989], [10.267, 6.33, 7.754], [5.494, 0.076, 17.766], [6.161, 8.542, 8.056], [0.676, 4.146, 8.558], [4.245, 6.949, 13.187], [8.3, 8.687, 6.386], [2.06, 7.514, 8.539], [2.782, 2.344, 6.322], [2.047, 0.989, 14.151], [6.246, 7.569, 5.613], [6.214, 5.723, 7.521], [8.82, 8.584, 10.736], [0.918, 9.342, 10.103], [9.657, 4.592, 11.41], [2.756, 3.814, 5.634], [6.211, 10.37, 6.239], [7.158, 2.053, 10.398], [10.495, 1.789, 7.873], [9.468, 9.701, 8.392], [2.093, 6.323, 6.229], [4.251, 1.66, 6.1], [3.749, 9.008, 9.58], [1.424, 2.444, 10.294], [6.133, 8.829, 10.586], [6.706, 8.83, 6.559], [8.045, 3.649, 6.254], [2.754, 7.48, 12.95], [7.952, 1.336, 12.928], [3.29, 5.213, 6.217], [7.143, 6.888, 11.905], [2.209, 3.012, 12.764], [4.944, 6.649, 9.515], [6.949, 0.195, 13.726], [5.621, 4.044, 9.432], [7.304, 9.344, 12.864], [8.998, 5.279, 12.696], [1.117, 7.121, 7.268], [8.384, 1.703, 11.375], [1.428, 1.684, 5.673], [7.371, 4.934, 5.426], [9.78, 4.975, 8.52], [1.991, 3.706, 11.303], [6.162, 5.963, 5.915], [6.855, 2.518, 6.278], [9.676, 9.382, 6.822], [8.59, 4.231, 7.694], [10.389, 1.69, 6.242], [5.22, 8.292, 9.377], [3.717, 4.89, 7.747], [0.492, 8.458, 6.576], [7.392, 8.446, 11.538], [9.172, 5.246, 9.991], [5.682, 2.374, 9.741], [7.585, 5.924, 13.174], [3.624, 9.143, 23.602], [5.426, 6.896, 19.453], [2.764, 2.626, 18.337], [7.317, 4.733, 16.171], [1.875, 2.742, 23.171], [1.876, 7.991, 23.169], [0.055, 3.763, 17.541], [7.127, 6.702, 23.538], [0.179, 2.555, 19.149], [3.624, 5.327, 22.071], [5.375, 7.99, 23.17], [8.894, 10.433, 17.83], [0.328, 7.248, 16.331], [1.707, 5.255, 17.857], [5.415, 5.633, 17.86], [0.129, 0.077, 22.071], [6.737, 8.21, 18.903], [0.998, 2.619, 16.177], [0.123, 3.893, 23.595], [5.374, 9.457, 21.782], [3.721, 4.376, 18.016], [5.568, 1.369, 19.381], [3.997, 8.907, 17.18], [1.791, 1.147, 19.368], [8.903, 1.41, 19.309], [0.487, 8.044, 18.886], [0.126, 6.703, 23.538], [3.626, 1.453, 23.544], [1.876, 4.206, 21.78], [8.968, 6.232, 16.101], [1.788, 5.994, 15.698], [8.878, 9.461, 21.778], [1.877, 1.48, 21.59], [8.878, 6.732, 21.584], [8.875, 2.74, 23.164], [0.126, 9.144, 23.596], [0.054, 9.151, 17.245], [7.122, 3.891, 23.591], [5.372, 1.478, 21.584], [7.126, 1.451, 23.535], [7.157, 4.268, 18.212], [1.736, 6.623, 19.448], [5.375, 6.729, 21.586], [8.633, 8.064, 17.01], [5.374, 2.741, 23.165], [8.875, 4.21, 21.777], [8.881, 1.481, 21.582], [0.125, 5.326, 22.069], [1.878, 6.728, 21.586], [7.126, 0.075, 22.069], [0.033, 0.231, 20.026], [3.625, 3.894, 23.597], [3.705, 0.529, 19.95], [7.124, 5.326, 22.069], [3.625, 0.076, 22.075], [0.216, 5.564, 20.049], [7.159, 0.266, 19.966], [7.284, 2.705, 19.561], [3.593, 5.43, 19.874], [5.333, 3.023, 18.056], [1.878, 9.455, 21.778], [8.877, 7.993, 23.166], [3.672, 7.909, 18.953], [3.625, 6.702, 23.541], [0.126, 1.452, 23.541], [5.373, 4.208, 21.775], [8.701, 2.761, 17.445], [7.126, 9.142, 23.595], [3.141, 7.362, 16.262], [1.693, 10.334, 17.883], [9.04, 5.32, 17.963], [5.69, 8.295, 16.353], [3.434, 4.552, 16.02], [6.4, 4.877, 13.392], [0.647, 9.654, 15.384], [9.286, 3.025, 11.464], [7.476, 0.167, 15.287], [7.861, 2.707, 15.274], [3.113, 1.873, 16.172], [4.949, 5.425, 11.71], [7.155, 9.458, 17.154], [5.465, 0.744, 13.641], [8.867, 7.127, 19.396], [0.585, 2.475, 14.089], [5.361, 6.16, 15.337], [3.302, 10.114, 15.743], [10.408, 4.866, 15.64], [7.025, 5.538, 19.897], [2.51, 9.06, 13.416], [3.663, 1.021, 12.421]]}, "structure_after_r2SCAN": {"cell_angstrom": [10.5, 10.5, 29.0], "elements": "O O O O O O O O O Si O O Si Si O Si Si Si O O O O O O O Si O O O O O Si O O O O O O O O O O Si Si Si O Si O O O Si O O O Si Si O O Si Si Si O Si O Si Si O O Si O Si Si O Hf O O Hf Hf Hf O O Hf Hf O O O O Hf O O O O Hf Hf Hf Hf Hf O O O O Hf Hf O O O Hf O Hf O O O Hf Hf O O Hf O O Hf O Hf O O O Hf Hf O O O O O O Hf O O O O O O O O O O O O O O O Ca Ca Ca Sn O Ca Sn Ca O O O O Ca", "tags": "011011101101010001010010001001110010000111001101111111010001000001001111211122121221111211221111112221122222122211212222221212211111221222121111111111111111111111", "positions_angstrom": [[2.528, 2.356, 7.941], [1.969, 6.506, 13.484], [9.528, 0.625, 10.63], [9.384, 2.866, 5.668], [3.192, 4.48, 10.409], [0.839, 4.712, 11.481], [7.817, 6.633, 14.368], [5.701, 1.542, 8.326], [4.794, 2.028, 10.809], [2.304, 8.394, 9.847], [9.777, 0.232, 5.938], [2.496, 7.498, 11.142], [1.121, 2.605, 8.715], [2.432, 9.928, 14.47], [4.651, 5.591, 5.398], [5.046, 5.304, 8.553], [5.757, 1.38, 6.713], [9.893, 9.707, 9.948], [10.267, 6.33, 7.754], [5.776, -0.245, 17.243], [6.161, 8.542, 8.056], [0.676, 4.146, 8.558], [4.463, 6.871, 12.911], [8.3, 8.687, 6.386], [2.06, 7.514, 8.539], [2.782, 2.344, 6.322], [2.517, 0.968, 13.891], [6.246, 7.569, 5.613], [6.214, 5.723, 7.521], [8.934, 8.615, 10.689], [1.018, 9.409, 10.062], [9.773, 4.576, 11.433], [2.756, 3.814, 5.634], [6.211, 10.37, 6.239], [7.343, 2.093, 10.265], [10.495, 1.789, 7.873], [9.468, 9.701, 8.392], [2.093, 6.323, 6.229], [4.251, 1.66, 6.1], [3.815, 9.076, 9.577], [1.423, 2.39, 10.296], [6.188, 8.837, 10.585], [6.706, 8.83, 6.559], [8.045, 3.649, 6.254], [2.993, 7.454, 12.694], [8.052, 1.223, 12.788], [3.29, 5.213, 6.217], [7.322, 6.802, 11.706], [2.563, 3.229, 12.63], [4.948, 6.65, 9.518], [7.117, 0.066, 13.577], [5.71, 4.063, 9.405], [7.459, 9.187, 12.813], [9.181, 5.312, 12.749], [1.117, 7.121, 7.268], [8.519, 1.714, 11.282], [1.428, 1.684, 5.673], [7.371, 4.934, 5.426], [9.78, 4.975, 8.52], [2.07, 3.703, 11.152], [6.162, 5.963, 5.915], [6.855, 2.518, 6.278], [9.676, 9.382, 6.822], [8.59, 4.231, 7.694], [10.389, 1.69, 6.242], [5.261, 8.268, 9.381], [3.717, 4.89, 7.747], [0.492, 8.458, 6.576], [7.508, 8.37, 11.433], [9.218, 5.191, 10.028], [5.825, 2.416, 9.703], [7.643, 5.826, 12.978], [4.035, 8.424, 22.958], [5.806, 6.265, 18.866], [3.821, 1.941, 18.245], [8.009, 4.12, 15.528], [2.286, 2.023, 22.528], [2.286, 7.272, 22.525], [0.526, 3.519, 17.542], [7.537, 5.983, 22.894], [0.703, 1.998, 18.806], [4.035, 4.608, 21.427], [5.786, 7.271, 22.526], [9.286, 9.954, 17.283], [0.58, 6.816, 15.799], [2.264, 4.839, 17.286], [5.747, 5.095, 17.173], [0.539, -0.642, 21.427], [7.089, 7.678, 18.521], [1.836, 2.204, 16.394], [0.533, 3.173, 22.951], [5.784, 8.738, 21.138], [4.139, 3.768, 17.431], [5.876, 1.002, 18.836], [4.175, 8.749, 17.111], [2.267, 0.557, 18.814], [9.301, 0.884, 18.803], [0.841, 7.398, 18.373], [0.536, 5.984, 22.894], [4.037, 0.733, 22.9], [2.286, 3.487, 21.136], [9.296, 5.763, 15.516], [2.202, 5.833, 15.3], [9.288, 8.742, 21.134], [2.288, 0.761, 20.946], [9.289, 6.013, 20.94], [9.286, 2.021, 22.52], [0.536, 8.425, 22.952], [0.39, 8.667, 16.822], [7.533, 3.172, 22.947], [5.782, 0.759, 20.94], [7.537, 0.732, 22.891], [7.607, 3.714, 17.572], [2.238, 6.15, 18.894], [5.786, 6.01, 20.942], [8.944, 7.577, 16.564], [5.784, 2.022, 22.521], [9.285, 3.49, 21.133], [9.291, 0.762, 20.938], [0.535, 4.607, 21.426], [2.288, 6.009, 20.942], [7.536, -0.644, 21.425], [0.448, -0.405, 19.34], [4.036, 3.174, 22.953], [4.103, -0.386, 19.297], [7.535, 4.607, 21.425], [4.036, -0.644, 21.431], [0.738, 4.75, 19.325], [7.511, -0.259, 19.261], [7.586, 2.206, 18.991], [4.065, 4.744, 19.228], [5.928, 2.552, 17.099], [2.288, 8.736, 21.134], [9.287, 7.274, 22.522], [4.013, 7.32, 18.632], [4.035, 5.982, 22.897], [0.536, 0.732, 22.897], [5.783, 3.488, 21.131], [9.279, 2.353, 17.158], [7.536, 8.423, 22.951], [3.441, 7.126, 16.018], [2.216, 9.54, 17.489], [9.446, 4.969, 17.385], [5.879, 8.014, 16.155], [3.64, 4.046, 15.269], [6.503, 4.745, 13.104], [1.015, 9.508, 15.085], [9.365, 3.027, 11.626], [7.634, 0.089, 15.112], [8.893, 2.185, 14.923], [4.97, 1.182, 15.576], [4.881, 4.992, 11.636], [7.468, 8.982, 16.881], [5.574, 0.489, 13.463], [9.171, 6.67, 18.868], [2.084, 2.829, 14.563], [5.57, 6.154, 14.97], [3.714, 9.848, 15.447], [11.047, 4.19, 15.077], [7.404, 4.94, 19.232], [2.845, 9.065, 13.115], [3.964, 0.448, 11.955]]}, "run_times": ["melt and quench of 2 cells with the learned potential PET-MAD, 64 runs (162 atoms): 1,901 to 6,134 s each on 4 vCPUs (AMD EPYC, Intel Xeon).", "r²SCAN relaxation, 128 runs (162 atoms): 123 to 1,045 s each on 16 vCPUs (AMD EPYC, Intel Xeon).", "HSE06 single point, 4 runs (162 atoms): 644 to 1,051 s each on 16 vCPUs (Intel Xeon)."]}